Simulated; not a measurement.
{"formula": "Ca3Ti2O7", "space_group": "Cmc2_1", "property": "electric field gradients and quadrupole couplings", "method": {"name": "r²SCAN", "program": "dft", "known_error": "In our tests on 74 crystals, 83 quadrupole couplings of various elements lay typically 10% from the measured ones, and within 25% four times in five, though small ones can be far off."}, "notes": ["The gradients are for atoms at rest. Vzz is the tensor's principal value of largest size. A coupling is the size of eQVzz/h, for the isotope's tabulated quadrupole moment Q (Stone, IAEA, INDC(NDS)-0833, 2021). A site's number counts its element's sites in the structure's order.", "The remaining notes are on the crystal's structure and ground state.", "The gap in r²SCAN is typically 20 to 30% too narrow, by our tests."], "caution": "Some of these results are doubtful; see the notes after them.", "structure": {"cell": {"a": 19.387, "b": 5.406, "c": 5.451}, "sites": [["Ca", "4a", 0, 0.2463, 0], ["Ca", "8b", 0.1876, 0.2415, 0.076], ["Ti", "8b", 0.0996, 0.2499, 0.5438], ["O", "4a", 0, 0.3214, 0.5517], ["O", "8b", 0.0843, 0.0388, 0.2446], ["O", "8b", 0.1121, 0.4601, 0.8241], ["O", "8b", 0.1976, 0.1862, 0.5164]], "relaxed_in": "r²SCAN", "starting_structure": "a calculated one from the Materials Project"}, "values": {"sites": {"Ca1": {"Vzz_1e21_V_per_m2": -2.23, "asymmetry": 0.48, "isotope": "43Ca", "quadrupole_coupling_size_MHz": 2.2, "highest_NQR_line_MHz": 0.46}, "Ca2": {"Vzz_1e21_V_per_m2": -2.76, "asymmetry": 0.99, "isotope": "43Ca", "quadrupole_coupling_size_MHz": 2.72, "highest_NQR_line_MHz": 0.521}, "Ti": {"Vzz_1e21_V_per_m2": -1.71, "asymmetry": 0.46, "Vzz_axis": "towards a neighbouring O", "isotope": "49Ti", "quadrupole_coupling_size_MHz": 10.2, "highest_NQR_line_MHz": 2.14}, "O1": {"Vzz_1e21_V_per_m2": 1.39, "asymmetry": 0.69, "isotope": "17O", "quadrupole_coupling_size_MHz": 0.861, "highest_NQR_line_MHz": 0.24}, "O2": {"Vzz_1e21_V_per_m2": 1.59, "asymmetry": 0.75, "isotope": "17O", "quadrupole_coupling_size_MHz": 0.985, "highest_NQR_line_MHz": 0.271}, "O3": {"Vzz_1e21_V_per_m2": -1.84, "asymmetry": 0.74, "isotope": "17O", "quadrupole_coupling_size_MHz": 1.14, "highest_NQR_line_MHz": 0.315}, "O4": {"Vzz_1e21_V_per_m2": 0.53, "asymmetry": 0.73, "isotope": "17O", "quadrupole_coupling_size_MHz": 0.328, "highest_NQR_line_MHz": 0.091}}}, "ground_state": {"method": "r²SCAN", "program": "dft", "energy_above_hull_meV_per_atom": 11, "magnetic_order": "none"}, "notes_on_the_results": {"notes": ["Where the asymmetry is near 1, Vzz's sign and axis say little."]}, "run_times": {"this_property": ["r²SCAN single point with electric field gradients (24 atoms, 189 k-points): 12 s on 16 vCPUs (AMD EPYC)."]}}